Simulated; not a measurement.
{"formula": "Sr2Fe(BO3)2", "space_group": "C2/m", "property": "Bader charges", "method": {"name": "r²SCAN+U (U = 2.5 eV on Fe), with Bader's analysis of the density", "program": "our DFT code", "known_error": "In our tests on over 100 crystals, our DFT code's and VASP's mean charges of an element differed by 0.01 e in the median, and by about 0.3 e at most, in perchlorates, where our DFT code's match a calculation with all the electrons."}, "notes": ["A Bader charge is not an oxidation state: in a salt it's usually smaller, and in an alloy it also counts how the atoms share the space.", "Our own script averages the atoms' charges, and gives any maximum of the density on a bond between two like atoms of a non-metal or metalloid to those atoms.", "The remaining notes are on the crystal's structure and ground state.", "In our tests on oxides, the gap in r²SCAN with a U missed measured ones by 0.5 eV on average, and was about as often too wide as too narrow.", "r²SCAN+U can choose the wrong magnetic order, or give one to a crystal that really has none."], "caution": "The crystal's structure or ground state is in some doubt; see the notes after the results.", "structure": {"cell": {"a": 9.216, "b": 5.114, "c": 6.188, "beta": 118.74}, "sites": [["Sr", "4i", 0.2085, 0, 0.69], ["Fe", "2a", 0, 0, 0], ["B", "4i", 0.4449, 0, 0.2406], ["O", "4i", 0.2786, 0, 0.161], ["O", "8j", 0.0319, 0.2678, 0.2785]], "relaxed_in": "r²SCAN+U (U = 2.5 eV on Fe)", "starting_structure": "a calculated one from the Alexandria database"}, "values": {"mean_charges_e": {"Sr": 1.64, "Fe": 1.5, "B": 2.39, "O": -1.59}, "mean_basin_volumes_Å3": {"Sr": 15.8, "Fe": 9.6, "B": 1.6, "O": 13.9}}, "ground_state": {"method": "r²SCAN+U", "program": "our DFT code", "energy_above_hull_meV_per_atom": 0, "magnetic_order": "antiferromagnetic"}, "notes_on_the_results": {"notes": ["The remaining notes are on the crystal's structure and ground state.", "The lowest calculated mixture of competing phases rests on the fitted energy of Fe, with which that metal's compounds are usually off by 0.1 eV for each of its atoms, and seldom by over 0.3. Alloys and other metal-rich compounds of Fe are left out in r²SCAN+U, and one of them might lower the mixture."]}, "run_times": {"this_property": ["Our DFT code, r²SCAN+U single point with Bader charges (22 atoms, 150 k-points, spin-polarised): 51 s on 16 vCPUs (AMD EPYC)."]}}